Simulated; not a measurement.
{"material": "amorphous Zn₄₄Ge₃₀W₂₀In₆ oxide", "nominal_atomic_percent": {"Ge": 10.99, "In": 2.2, "O": 63.37, "W": 7.33, "Zn": 16.12}, "how_its_cells_were_made": "The learned potential PET-MAD-S 1.6 cooled 6 melts of about 99 atoms (starting temperature 2900 to 3900 K) at 64 to 86 K/ps, with its pressure corrected to DFT's, to 45% of their starting temperature, and then to 300 K in a few ps. VASP, in r²SCAN+rVV10 without spin, then relaxed each glass's atoms and volume at 0 K. Springs kept the hot anions from pairing. So fast a quench leaves more disorder than a real glass has, and the composition may really crystallise or unmix.", "cell": "Number 5 of 6. One cell's values scatter about the glass's.", "atoms_in_the_cell": {"Ge": 11, "In": 2, "O": 62, "W": 7, "Zn": 16}, "structure": {"method": "A learned potential's quench, last relaxed in r²SCAN+rVV10 by our DFT code.", "cubic_cell_side_angstrom": 11.082, "positions_angstrom": {"Ge": [[2.52, 2.95, 4.33], [7.46, 5.77, 10.28], [2.43, 3.2, 10.4], [1.78, 7.18, 5.96], [10.23, 7.59, 10.48], [3.34, 10.92, 8.15], [6.81, 3.46, 1.51], [9.27, 6.93, 7.63], [2.92, 5.23, 8.04], [3.96, 2.74, 1.67], [0.26, 9.99, 10.99]], "In": [[0.54, 1.33, 8.76], [9.22, 3.6, 8.17]], "O": [[10.58, 2.88, 9.91], [11.07, 5.99, 10.42], [3.31, 1.42, 4.74], [9.9, 4.29, 1.56], [10.45, 9.36, 3.35], [4.44, 9.41, 0.27], [5.94, 1.26, 3.88], [10.33, 2.11, 7.36], [6.53, 2.47, 0.16], [6.12, 4.93, 5.32], [7.11, 5.12, 0.98], [5.17, 9.03, 8.65], [8.71, 6.87, 0.09], [6.2, 7.17, 10.6], [9.95, 9.02, 0.54], [6.19, 4.83, 9.36], [4.87, 9.67, 3.06], [9.62, 3.94, 4.74], [2.13, 1.51, 10.27], [1.22, 3.94, 0.39], [3.79, 10.17, 6.62], [7.88, 2.77, 2.74], [7.62, 1.68, 8.83], [10.14, 5.44, 7.32], [4.45, 4.44, 7.49], [10.61, 11.02, 9.85], [3.91, 3.57, 0.12], [7.56, 10.09, 4.0], [7.76, 6.44, 8.47], [7.66, 4.24, 7.02], [9.88, 8.04, 8.83], [3.74, 4.08, 4.79], [8.81, 4.51, 10.05], [2.11, 0.89, 7.47], [1.23, 10.56, 1.23], [2.47, 2.99, 2.56], [0.37, 0.28, 5.01], [10.72, 1.23, 2.67], [3.19, 6.67, 8.91], [1.85, 5.5, 6.67], [5.67, 6.84, 7.17], [4.84, 0.71, 8.7], [2.63, 10.06, 9.48], [3.44, 7.34, 5.39], [9.06, 7.91, 6.2], [8.44, 6.6, 3.78], [0.95, 3.18, 4.99], [4.08, 1.0, 1.49], [7.18, 8.34, 1.98], [7.98, 0.34, 1.7], [0.84, 8.38, 10.45], [2.11, 3.88, 8.83], [7.08, 10.61, 7.04], [2.19, 10.35, 3.57], [8.74, 1.3, 4.73], [6.03, 2.12, 6.47], [0.52, 6.72, 4.81], [5.31, 3.52, 2.5], [6.14, 8.41, 5.24], [7.13, 10.07, 10.51], [5.17, 6.88, 3.14], [1.39, 8.43, 7.07]], "W": [[7.61, 0.77, 3.49], [6.15, 5.2, 7.53], [5.73, 8.88, 10.3], [10.57, 4.34, 11.01], [0.45, 10.78, 3.24], [6.4, 0.99, 7.74], [6.01, 8.4, 3.42]], "Zn": [[7.37, 0.89, 10.87], [8.29, 9.61, 1.16], [3.96, 0.25, 3.31], [7.78, 9.26, 5.89], [9.96, 7.64, 4.37], [8.13, 6.48, 1.96], [2.02, 8.19, 8.89], [5.44, 3.09, 4.8], [10.49, 2.0, 5.49], [4.61, 8.41, 6.61], [0.06, 4.89, 5.57], [8.01, 4.97, 4.85], [3.02, 10.99, 0.23], [4.46, 5.85, 4.67], [9.88, 3.02, 3.07], [2.25, 0.01, 5.66]]}}, "density": {"method": "The volume that VASP's r²SCAN+rVV10 gave after the learned potential's quench.", "known_error": "It was 4% from the measured density (root mean square) in 45 oxide glasses and dense films.", "g_per_cm3": 5.31}, "thermal_conductivity": {"method": "Calculated by the harmonic theory of Allen and Feldman, in r²SCAN+rVV10 without spin, by our plane-wave PAW DFT code. That relaxed the cell's atoms again at its volume, to 0.003 eV/Å, and found its force constants by perturbation theory, at 500 eV and Γ. They were interpolated to 4×4×4 wavevectors, with the long-ranged forces of the Born charges. A mode's diffusivity sums its couplings to the others by the heat flux, and we gave that sum's delta function a Gaussian's standard deviation of 1 meV, which is four spacings of the lower half of the modes. The modes have Bose–Einstein statistics, and the structure is frozen at every temperature. Anharmonicity, the long free paths of sound waves, any electrons' heat and a film's interfaces are left out.", "known_error": "It usually reads low, and it failed its check on films. For about 55 bulk oxide glasses at room temperature, it gave a median 0.8 of the measured value, and 0.65 to 1.1 for eight in ten. About a quarter of those were measured as diffusivities, which we multiplied by our own heat capacities. For 19 oxide and nitride films the median was 0.8 too, but that range was 0.5 to 1.6, and it predicted the changes between one laboratory's films no better than assuming none. In–Zn and In–Ga–Zn oxides read 0.45 to 0.75, and no oxide of Hf or Zr could be checked. Other temperatures are nearly unchecked, and the cold values can be much lower still, as Si₃N₄'s was at 100 K.", "at_300_k_w_per_m_k": 0.572, "along_x_y_and_z_at_300_k_w_per_m_k": [0.563, 0.588, 0.564], "by_temperature_w_per_m_k": {"100 K": 0.358, "150 K": 0.449, "200 K": 0.505, "250 K": 0.544, "300 K": 0.572, "400 K": 0.608, "500 K": 0.629, "600 K": 0.642}}, "dielectric_response": {"method": "Perturbation theory in r²SCAN+rVV10 by our DFT code, on a shifted 2×2×2 mesh, with the ions' part from the harmonic modes at Γ. One soft mode can dominate that part in a cell.", "known_error": "These weren't themselves checked against measurements. In 356 oxide cells both constants were a median 2% above those of a method in VASP, whose static constant erred by about 25% against measured oxides. That one was 1.6 to 1.8 times too high for five of nine films with much La or Zr, and only 0.4 to 0.6 of the four highest measured constants, those of Nb₂O₅, SrTa₂O₆, LaLuO₃ and a bismuth borate.", "electronic_dielectric_constant": 3.44, "static_dielectric_constant": 10.7, "mean_born_charges_e": {"Ge": 3.42, "In": 3.33, "O": -1.83, "W": 4.69, "Zn": 2.29}}, "run_times": ["r²SCAN+rVV10 relaxation, perturbation theory with a field and Allen–Feldman sums in our DFT code (98 atoms): 595 s on 16 vCPUs (AMD EPYC)."]}